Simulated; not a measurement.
{"formula": "CaLa4Ru2", "space_group": "P2_1/m", "property": "plasma frequency and Fermi velocity", "method": {"name": "r²SCAN", "program": "The DFT code and BoltzTraP2 26.3.1", "known_error": "In our tests on 28 metals, its plasma frequencies missed the measured ones by 13% in the median and were mostly too high, most of all in the magnets Fe and FeSn, at 1.7 and 2.6 times the measured."}, "notes": ["BoltzTraP2 interpolated the bands from 994 irreducible k-points. The sums over the Fermi surface are at 300 K, without spin–orbit coupling. The plasma frequency is Drude's, unscreened. All electrons are taken to have one mean free path λ, which isn't calculated. Correlations that make electrons heavier are left out.", "These are the figures of the magnetic order that is given, and can change much with that order."], "caution": "The crystal's structure or ground state is in some doubt; see the notes after the results.", "values": {"plasma_frequency_eV": 1.7, "rms_fermi_velocity_1e5_m_per_s": 2.41, "resistivity_times_mean_free_path_1e-16_ohm_m2": 43.6, "lowest_plasma_frequency_eV": 1.44, "highest_plasma_frequency_eV": 1.97, "resistivity_times_mean_free_path_along_best_axis_1e-16_ohm_m2": 35.7, "resistivity_times_mean_free_path_along_worst_axis_1e-16_ohm_m2": 56.7, "spin_polarisation_of_current_percent": -16}, "structure": {"cell": {"a": 7.515, "b": 7.023, "c": 9.016, "beta": 110.54}, "sites": [["Ca", "2e", 0.2298, 0.25, 0.2091], ["La", "2e", -0.0066, 0.25, 0.7728], ["La", "2e", 0.6699, 0.25, -0.0059], ["La", "4f", 0.2851, -0.0005, 0.5838], ["Ru", "2e", 0.6469, 0.25, 0.7108], ["Ru", "2e", 0.9244, 0.25, 0.3678]], "relaxed_in": "r²SCAN", "starting_structure": "a calculated one from the Alexandria database"}, "ground_state": {"method": "r²SCAN", "program": "dft", "energy_above_hull_meV_per_atom": 78, "magnetic_order": "ferromagnetic", "kind_of_order_is_decided_in_this_method": false}, "notes_on_the_results": {"notes": ["The plasma frequency is 1.97 eV at 3° from the normal to the bc plane, 1.67 along b and 1.44 at 3° from c, with a root mean square of 1.70.", "The resistivity times λ is 35.7 × 10⁻¹⁶ Ω m² at 3° from the normal to the bc plane, 43.2 along b and 56.7 at 3° from c, with a harmonic mean of 43.6.", "The mean plasma frequency is 1.10 eV for the majority spin and 1.30 eV for the minority spin, which add in squares. In these sums the two spins have 0.31 and 0.30 states per eV and atom, with root-mean-square velocities of 2.18 and 2.63 × 10⁵ m/s. With one relaxation time, the current's spin polarisation is 16%, in favour of the minority spin.", "The remaining notes are on the crystal's structure and ground state.", "The magnetic order is undecided, since a rougher run with opposed spins, which are slight within the atomic spheres, ended near or below parallel spins and wasn't followed up. DFT often gives a metal weak moments that the real one lacks, so this one's may not be real."]}, "run_times": {"this_property": ["r²SCAN single point with band energies, 8 runs (14 atoms, 216 k-points, spin-polarised): from 63 s (bands at 144 k-points) to 4.9 min (bands at 320 k-points) on 16 vCPUs, summing to 27 min.", "BoltzTraP2, band interpolation and Boltzmann transport, 4 runs (14 atoms): from 3 s (18 bands, 53 irreducible k-points) to 7 s (19 bands, 994 irreducible k-points) on 4 vCPUs (Intel Xeon), summing to 18 s.", "Together these used 7.3 vCPU-hours."]}}